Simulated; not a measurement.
{"formula": "Sr2Pt4Ga3Bi", "space_group": "P-4m2", "property": "electric field gradients and quadrupole couplings", "method": {"name": "r²SCAN", "program": "dft", "known_error": "These runs use's own PAW data, which differ from the ground state's."}, "notes": ["Spin–orbit coupling is left out, which can move the gradients at and beside Pt and Bi. In our tests it moved some heavy elements' by next to nothing, and Bi's in Bi₂Se₃ by over half."], "values": {"sites": {"Sr": {"Vzz_1e21_V_per_m2": 2.18, "asymmetry": 0.73, "isotope": "87Sr", "quadrupole_coupling_size_MHz": 16.1, "highest_NQR_line_MHz": 2.56}, "Pt1": {"Vzz_1e21_V_per_m2": 22.8, "asymmetry": 0.0}, "Pt2": {"Vzz_1e21_V_per_m2": 21.6, "asymmetry": 0.0}, "Pt3": {"Vzz_1e21_V_per_m2": 13.3, "asymmetry": 0.73}, "Ga1": {"Vzz_1e21_V_per_m2": -3.38, "asymmetry": 0.0, "isotope": "69Ga", "quadrupole_coupling_size_MHz": 14.0, "highest_NQR_line_MHz": 6.99}, "Ga2": {"Vzz_1e21_V_per_m2": -4.78, "asymmetry": 0.01, "isotope": "69Ga", "quadrupole_coupling_size_MHz": 19.8, "highest_NQR_line_MHz": 9.88}, "Bi": {"Vzz_1e21_V_per_m2": -27.8, "asymmetry": 0.0, "Vzz_axis": "along c", "isotope": "209Bi", "quadrupole_coupling_size_MHz": 284, "highest_NQR_line_MHz": 47.3}}}, "structure": {"cell": {"a": 4.518, "c": 10.359}, "sites": [["Sr", "2g", 0, 0.5, 0.2363], ["Pt", "1a", 0, 0, 0], ["Pt", "1b", 0.5, 0.5, 0], ["Pt", "2g", 0, 0.5, 0.6463], ["Ga", "1c", 0.5, 0.5, 0.5], ["Ga", "2g", 0, 0.5, 0.8862], ["Bi", "1d", 0, 0, 0.5]], "relaxed_in": "r²SCAN", "starting_structure": "a calculated one from the Alexandria database"}, "ground_state": {"method": "r²SCAN", "program": "dft", "energy_above_hull_meV_per_atom": 85, "magnetic_order": "none"}, "notes_on_the_results": {"notes": ["The gradients are for atoms at rest. Vzz is the tensor's principal value of largest size. A coupling is the size of eQVzz/h, for the isotope's tabulated quadrupole moment Q (Stone, IAEA, INDC(NDS)-0833, 2021, and for Bi arXiv:2503.19488). A site's number counts its element's sites in the structure's order.", "By Löwdin's projections in the DFT code, Bi's p orbital along the axis of Vzz holds 1.16 electrons, and the two across it 1.01 each on average. These counts move charge from anions to cations, so they compare only between sites with like neighbours, and to about 0.03 electron. In our tests an imbalance of under 0.2 electron followed the gradient poorly.", "The gradient at Pt1, Pt2 and Pt3 is what is left of large parts that cancel.", "At Sr, Pt1, Pt2, Pt3, Ga1 and Ga2, a coarser mesh of k-points may change the gradient by up to a quarter, or by 0.04 × 10²¹ V/m² where it is small.", "We haven't compared a gradient at Pt1, Pt2 and Pt3 with measurement, so the known error doesn't cover it."]}, "run_times": {"this_property": ["r²SCAN single point with electric field gradients (10 atoms, 1,960 k-points): 4.5 min on 4 vCPUs (Intel Xeon).", "r²SCAN single point with electric field gradients on a coarser k-mesh as a check (10 atoms, 864 k-points): 71 s on 4 vCPUs (Intel Xeon).", "r²SCAN single point (10 atoms, 432 k-points): 44 s on 4 vCPUs (AMD EPYC).", "Together these used 26 vCPU-minutes."]}}